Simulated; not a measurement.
{"material": "monolayer GeS on CoSi₂(110)", "family": "contacts to monolayer semiconductors", "design": {"channel": "GeS", "contact": "CoSi2", "face": "(110)"}, "system": "monolayer GeS on CoSi₂(110)", "channel": "GeS", "contact": "CoSi₂", "contact_structure": "fluorite", "contact_face": "(110)", "method": "One unstrained sheet on a slab of the contact, relaxed in r²SCAN+rVV10 by our DFT code, with 0.1 eV of Gaussian smearing, from a structure that the learned potential PET-MAD had chosen and relaxed. The free sheet's HSE06 band edges, with spin–orbit shifts from r²SCAN in VASP, are placed by the electrostatic potential at the sheet's innermost atoms. The values are the cells' weighted mean.", "check_against_measurements": {"summary": "Against published spectra of 18 monolayers on clean conductors (such as those of Bruix et al.), hole barriers were 0.20 eV off (root mean square, and 0.64 at worst), and the change from one channel to another 0.13 eV off, while three monolayer transistors' electron barriers (Xing et al. and Liu et al.) were 0.16 to 0.63 eV under the calculated ones. The change from one contact to another is much less sure: in those spectra it was 0.23 eV off, no better than predicting no change (0.20), and in devices, mostly of thicker flakes that were calculated as one sheet, it was 0.34 eV off against 0.42, a gain that rests on one laboratory's series, with only 5 of 14 large calculated changes measured at half their size or more. One more measured contact gave no result, as its relaxation didn't settle. A later comparison, with one spectrum each of MoSSe, WSSe, PtTe₂, phosphorene, arsenene and PbI₂ (such as that of Sakano et al.), was worse: their hole barriers were 0.38 eV off (0.73 for phosphorene), and a change of channel 0.41 eV, against 0.73 for predicting none. Beyond those, only the dichalcogenides of Mo and W, PtSe₂, InSe and GaSe were compared. The other properties, the metallic compounds and most of the other contacts weren't.", "properties": {"electron barrier": {"bar": "missed, with an error of 0.23 eV in a change of contact in spectra, against 0.20 for predicting no change, though it met the bar in devices and, over all the spectra, for a change of channel", "least_change_taken_as_resolved": "0.45 eV"}, "hole barrier": {"bar": "missed, with an error of 0.23 eV in a change of contact in spectra, against 0.20 for predicting no change, though it met the bar in devices and, over all the spectra, for a change of channel", "least_change_taken_as_resolved": "0.45 eV"}}, "failed": {"a barrier's change between two contacts, against spectra": "an error in a change of 0.23 eV, against a bar of 0.40 and 0.20 for predicting no change, though it beat that against devices"}}, "limits": "This is an ideal, clean and static contact to an undoped sheet, unlike a metal that is evaporated straight onto one. The free sheet's edges are moved rigidly, which leaves out the contact's screening of the gap and the mixing of their states. Barriers read from transistors can be far lower. Only pure Fe, Co and Ni have spin, and no charge density wave is looked for, though a contact's free top layer can relax into one. The sheet can shift one thin slab's work function by up to about 0.3 eV.", "caution": "Some of these results are doubtful; see the notes after them.", "definitions": "The electron barrier is the sheet's conduction edge less the Fermi level, and the hole barrier the Fermi level less its valence edge. The spacing is between the two facing planes of atoms. The work of separation parts the two without letting either relax.", "free_sheet": {"structure": "puckered", "lattice_A": [3.532, 4.607], "ionisation_energy_eV": 5.555, "electron_affinity_eV": 3.155}, "values": {"electron_barrier_eV": 1.262, "hole_barrier_eV": 1.138, "work_function_of_slab_underside_eV": 4.985, "vacuum_level_change_on_adding_sheet_eV": -0.251, "rigid_work_of_separation_J_per_m2": 1.876, "spacing_between_outer_planes_A": 2.251}, "cells": [{"contact_thickness": "5 planes", "contact_strains": [0.0328, -0.0109], "area_A2": 162.73, "weight": 0.5, "values": {"electron_barrier_eV": 1.219, "hole_barrier_eV": 1.181, "work_function_of_slab_underside_eV": 5.009, "vacuum_level_change_on_adding_sheet_eV": -0.327, "rigid_work_of_separation_J_per_m2": 1.689, "spacing_between_outer_planes_A": 2.251}, "largest_force_eV_per_A": 0.039, "structure_from_learned_potential": {"cell_A": [[7.065, 9.213, 0.0], [-14.13, 4.607, 0.0], [0.0, 0.0, 27.266]], "symbols": ["Ge", "Ge", "S", "S", "Ge", "Ge", "S", "S", "Ge", "Ge", "S", "S", "Ge", "Ge", "S", "S", "Ge", "Ge", "S", "S", "Ge", "Ge", "S", "S", "Ge", "Ge", "S", "S", "Ge", "Ge", "S", "S", "Ge", "Ge", "S", "S", "Ge", "Ge", "S", "S", "Si", "Si", "Si", "Si", "Si", "Si", "Si", "Si", "Co", "Co", "Co", "Co", "Co", "Co", "Co", "Co", "Si", "Si", "Si", "Si", "Si", "Si", "Si", "Si", "Si", "Si", "Si", "Si", "Si", "Si", "Si", "Si", "Co", "Co", "Co", "Co", "Co", "Co", "Co", "Co", "Si", "Si", "Si", "Si", "Si", "Si", "Si", "Si", "Si", "Si", "Si", "Si", "Si", "Si", "Si", "Si", "Co", "Co", "Co", "Co", "Co", "Co", "Co", "Co", "Si", "Si", "Si", "Si", "Si", "Si", "Si", "Si", "Si", "Si", "Si", "Si", "Si", "Si", "Si", "Si", "Co", "Co", "Co", "Co", "Co", "Co", "Co", "Co", "Si", "Si", "Si", "Si", "Si", "Si", "Si", "Si", "Si", "Si", "Si", "Si", "Si", "Si", "Si", "Si", "Co", "Co", "Co", "Co", "Co", "Co", "Co", "Co", "Si", "Si", "Si", "Si", "Si", "Si", "Si", "Si"], "positions_A": [[-20.303, 15.165, 16.491], [-18.5, 16.462, 20.032], [-20.27, 15.012, 19.956], [-18.66, 17.231, 17.645], [-16.593, 14.381, 16.636], [-15.044, 16.392, 19.622], [-16.799, 14.928, 19.11], [-15.176, 17.19, 17.335], [-16.961, 18.562, 16.662], [-15.066, 21.612, 18.554], [-16.771, 19.939, 18.624], [-14.611, 22.084, 16.165], [-13.059, 13.834, 16.772], [-11.462, 16.328, 19.468], [-13.28, 14.864, 19.01], [-11.64, 17.09, 17.243], [-13.407, 18.476, 16.741], [-11.576, 21.481, 19.016], [-13.346, 19.924, 18.588], [-11.451, 22.327, 16.71], [-10.415, 10.016, 16.061], [-7.989, 11.868, 20.266], [-9.727, 10.336, 19.84], [-7.843, 12.332, 17.802], [-9.606, 13.404, 16.776], [-8.101, 16.717, 19.077], [-9.658, 14.967, 18.719], [-8.256, 17.628, 16.6], [-10.259, 18.925, 16.678], [-8.026, 21.158, 19.58], [-9.934, 19.748, 18.9], [-7.93, 21.764, 17.15], [-6.342, 13.952, 16.955], [-4.411, 16.869, 19.117], [-6.254, 15.296, 19.015], [-4.676, 17.393, 16.816], [-6.432, 19.283, 16.742], [-4.443, 21.038, 20.1], [-6.309, 19.57, 19.606], [-4.412, 21.546, 17.642], [1.769, 5.239, 14.374], [-0.022, -0.062, 14.392], [-1.744, 6.298, 14.306], [-3.606, 1.13, 14.328], [-5.225, 7.398, 14.366], [-7.107, 2.232, 14.308], [-8.895, 8.642, 14.394], [-10.644, 3.361, 14.33], [-0.419, 4.452, 14.517], [4.819, 8.564, 14.506], [-3.864, 5.6, 14.499], [1.306, 9.643, 14.527], [-7.447, 6.831, 14.454], [-2.22, 10.722, 14.504], [-11.052, 7.918, 14.564], [-5.791, 11.854, 14.444], [2.671, 7.824, 14.324], [0.934, 2.669, 14.259], [-0.837, 8.979, 14.291], [-2.6, 3.796, 14.246], [-4.382, 10.161, 14.281], [-6.111, 4.987, 14.368], [-7.979, 11.334, 14.335], [-9.66, 6.106, 14.399], [4.416, 7.198, 12.567], [-11.481, 6.622, 12.567], [0.883, 8.35, 12.567], [-0.883, 3.167, 12.567], [-2.649, 9.501, 12.567], [-4.416, 4.319, 12.567], [-6.182, 10.653, 12.567], [-7.948, 5.47, 12.567], [2.208, 6.478, 12.604], [0.442, 1.296, 12.604], [-1.325, 7.63, 12.604], [-3.091, 2.447, 12.604], [-4.857, 8.782, 12.604], [-6.623, 3.599, 12.604], [-8.39, 9.933, 12.604], [-10.156, 4.751, 12.604], [-1.766, 0.576, 12.567], [3.532, 4.607, 12.567], [-5.299, 1.728, 12.567], [0.0, 5.758, 12.567], [-8.831, 2.879, 12.567], [-3.532, 6.91, 12.567], [-12.364, 4.031, 12.567], [-7.065, 8.062, 12.567], [-7.065, 13.82, 10.712], [-8.831, 8.638, 10.712], [3.532, 10.365, 10.712], [1.766, 5.182, 10.712], [0.0, 11.517, 10.712], [-1.766, 6.334, 10.712], [-3.532, 12.668, 10.712], [-5.299, 7.486, 10.712], [4.857, 8.494, 10.707], [-11.039, 7.918, 10.707], [1.325, 9.645, 10.707], [-0.442, 4.463, 10.707], [-2.208, 10.797, 10.707], [-3.974, 5.614, 10.707], [-5.74, 11.949, 10.707], [-7.506, 6.766, 10.707], [0.883, 2.591, 10.712], [-7.948, 11.229, 10.712], [-2.649, 3.743, 10.712], [2.649, 7.774, 10.712], [-6.182, 4.895, 10.712], [-0.883, 8.926, 10.712], [-9.714, 6.046, 10.712], [-4.416, 10.077, 10.712], [-11.481, 6.622, 8.828], [-6.182, 10.653, 8.828], [-0.883, 3.167, 8.828], [4.416, 7.198, 8.828], [-4.416, 4.319, 8.828], [0.883, 8.35, 8.828], [-7.948, 5.47, 8.828], [-2.649, 9.501, 8.828], [0.442, 1.296, 8.869], [-8.39, 9.933, 8.869], [-3.091, 2.447, 8.869], [2.208, 6.478, 8.869], [-6.623, 3.599, 8.869], [-1.325, 7.63, 8.869], [-10.156, 4.751, 8.869], [-4.857, 8.782, 8.869], [3.532, 4.607, 8.828], [-12.364, 4.031, 8.828], [0.0, 5.758, 8.828], [-1.766, 0.576, 8.828], [-3.532, 6.91, 8.828], [-5.299, 1.728, 8.828], [-7.065, 8.062, 8.828], [-8.831, 2.879, 8.828], [-8.831, 8.638, 7.049], [-10.598, 3.455, 7.049], [1.766, 5.182, 7.049], [0.0, 0.0, 7.049], [-1.766, 6.334, 7.049], [-3.532, 1.152, 7.049], [-5.299, 7.486, 7.049], [-7.065, 2.303, 7.049], [-11.039, 7.918, 7.0], [-5.74, 11.949, 7.0], [-0.442, 4.463, 7.0], [4.857, 8.494, 7.0], [-3.974, 5.614, 7.0], [1.325, 9.645, 7.0], [-7.506, 6.766, 7.0], [-2.208, 10.797, 7.0], [-7.948, 11.229, 7.049], [-9.714, 6.046, 7.049], [2.649, 7.774, 7.049], [0.883, 2.591, 7.049], [-0.883, 8.926, 7.049], [-2.649, 3.743, 7.049], [-4.416, 10.077, 7.049], [-6.182, 4.895, 7.049]]}, "structure_after_dft": {"cell_A": [[7.065, 9.213, 0.0], [-14.13, 4.607, 0.0], [0.0, 0.0, 27.266]], "symbols": ["Ge", "Ge", "S", "S", "Ge", "Ge", "S", "S", "Ge", "Ge", "S", "S", "Ge", "Ge", "S", "S", "Ge", "Ge", "S", "S", "Ge", "Ge", "S", "S", "Ge", "Ge", "S", "S", "Ge", "Ge", "S", "S", "Ge", "Ge", "S", "S", "Ge", "Ge", "S", "S", "Si", "Si", "Si", "Si", "Si", "Si", "Si", "Si", "Co", "Co", "Co", "Co", "Co", "Co", "Co", "Co", "Si", "Si", "Si", "Si", "Si", "Si", "Si", "Si", "Si", "Si", "Si", "Si", "Si", "Si", "Si", "Si", "Co", "Co", "Co", "Co", "Co", "Co", "Co", "Co", "Si", "Si", "Si", "Si", "Si", "Si", "Si", "Si", "Si", "Si", "Si", "Si", "Si", "Si", "Si", "Si", "Co", "Co", "Co", "Co", "Co", "Co", "Co", "Co", "Si", "Si", "Si", "Si", "Si", "Si", "Si", "Si", "Si", "Si", "Si", "Si", "Si", "Si", "Si", "Si", "Co", "Co", "Co", "Co", "Co", "Co", "Co", "Co", "Si", "Si", "Si", "Si", "Si", "Si", "Si", "Si", "Si", "Si", "Si", "Si", "Si", "Si", "Si", "Si", "Co", "Co", "Co", "Co", "Co", "Co", "Co", "Co", "Si", "Si", "Si", "Si", "Si", "Si", "Si", "Si"], "positions_A": [[-20.248, 15.135, 16.548], [-18.661, 16.378, 20.093], [-20.384, 14.831, 19.986], [-18.73, 17.123, 17.631], [-16.555, 14.352, 16.57], [-15.155, 16.417, 19.626], [-16.922, 14.925, 19.356], [-15.274, 17.137, 17.237], [-17.052, 18.459, 16.451], [-15.232, 21.605, 18.549], [-16.837, 19.831, 18.559], [-14.673, 22.157, 16.156], [-13.065, 13.82, 16.758], [-11.593, 16.315, 19.466], [-13.422, 14.826, 19.002], [-11.83, 17.09, 17.229], [-13.568, 18.516, 16.702], [-11.574, 21.427, 18.885], [-13.442, 19.955, 18.522], [-11.491, 22.294, 16.544], [-10.656, 9.692, 16.262], [-8.029, 11.763, 20.284], [-9.842, 10.317, 19.964], [-7.949, 12.161, 17.767], [-9.632, 13.356, 16.767], [-8.121, 16.655, 18.954], [-9.735, 14.966, 18.752], [-8.593, 17.256, 16.247], [-10.371, 18.806, 16.612], [-8.039, 21.19, 19.512], [-9.929, 19.659, 18.759], [-7.893, 21.684, 17.034], [-6.427, 13.804, 16.973], [-4.539, 16.679, 18.968], [-6.392, 15.094, 19.062], [-4.925, 16.962, 16.608], [-6.45, 19.081, 16.625], [-4.438, 21.159, 20.199], [-6.308, 19.728, 19.816], [-4.44, 21.586, 17.674], [1.75, 5.219, 14.373], [-0.028, -0.098, 14.378], [-1.748, 6.262, 14.305], [-3.613, 1.105, 14.292], [-5.186, 7.412, 14.419], [-7.104, 2.219, 14.288], [-8.915, 8.64, 14.401], [-10.655, 3.348, 14.332], [-0.419, 4.461, 14.527], [4.796, 8.538, 14.493], [-3.871, 5.586, 14.459], [1.311, 9.648, 14.511], [-7.4, 6.854, 14.48], [-2.205, 10.72, 14.446], [-11.033, 7.923, 14.468], [-5.816, 11.824, 14.458], [2.656, 7.834, 14.31], [0.952, 2.726, 14.223], [-0.832, 8.974, 14.292], [-2.602, 3.775, 14.263], [-4.366, 10.164, 14.282], [-6.084, 5.009, 14.344], [-7.999, 11.34, 14.331], [-9.602, 6.15, 14.35], [4.416, 7.198, 12.56], [-11.481, 6.622, 12.56], [0.883, 8.35, 12.56], [-0.883, 3.167, 12.56], [-2.649, 9.501, 12.56], [-4.416, 4.319, 12.56], [-6.182, 10.653, 12.56], [-7.948, 5.47, 12.56], [2.208, 6.478, 12.625], [0.442, 1.296, 12.625], [-1.325, 7.63, 12.625], [-3.091, 2.447, 12.625], [-4.857, 8.782, 12.625], [-6.623, 3.599, 12.625], [-8.39, 9.933, 12.625], [-10.156, 4.751, 12.625], [-1.766, 0.576, 12.56], [3.532, 4.607, 12.56], [-5.299, 1.728, 12.56], [0.0, 5.758, 12.56], [-8.831, 2.879, 12.56], [-3.532, 6.91, 12.56], [-12.364, 4.031, 12.56], [-7.065, 8.062, 12.56], [-7.065, 13.82, 10.727], [-8.831, 8.638, 10.727], [3.532, 10.365, 10.727], [1.766, 5.182, 10.727], [0.0, 11.517, 10.727], [-1.766, 6.334, 10.727], [-3.532, 12.668, 10.727], [-5.299, 7.486, 10.727], [4.857, 8.494, 10.719], [-11.039, 7.918, 10.719], [1.325, 9.645, 10.719], [-0.442, 4.463, 10.719], [-2.208, 10.797, 10.719], [-3.974, 5.614, 10.719], [-5.74, 11.949, 10.719], [-7.506, 6.766, 10.719], [0.883, 2.591, 10.727], [-7.948, 11.229, 10.727], [-2.649, 3.743, 10.727], [2.649, 7.774, 10.727], [-6.182, 4.895, 10.727], [-0.883, 8.926, 10.727], [-9.714, 6.046, 10.727], [-4.416, 10.077, 10.727], [-11.481, 6.622, 8.856], [-6.182, 10.653, 8.856], [-0.883, 3.167, 8.856], [4.416, 7.198, 8.856], [-4.416, 4.319, 8.856], [0.883, 8.35, 8.856], [-7.948, 5.47, 8.856], [-2.649, 9.501, 8.856], [0.442, 1.296, 8.878], [-8.39, 9.933, 8.878], [-3.091, 2.447, 8.878], [2.208, 6.478, 8.878], [-6.623, 3.599, 8.878], [-1.325, 7.63, 8.878], [-10.156, 4.751, 8.878], [-4.857, 8.782, 8.878], [3.532, 4.607, 8.856], [-12.364, 4.031, 8.856], [0.0, 5.758, 8.856], [-1.766, 0.576, 8.856], [-3.532, 6.91, 8.856], [-5.299, 1.728, 8.856], [-7.065, 8.062, 8.856], [-8.831, 2.879, 8.856], [-8.831, 8.638, 7.078], [-10.598, 3.455, 7.078], [1.766, 5.182, 7.078], [0.0, 0.0, 7.078], [-1.766, 6.334, 7.078], [-3.532, 1.152, 7.078], [-5.299, 7.486, 7.078], [-7.065, 2.303, 7.078], [-11.039, 7.918, 6.996], [-5.74, 11.949, 6.996], [-0.442, 4.463, 6.996], [4.857, 8.494, 6.996], [-3.974, 5.614, 6.996], [1.325, 9.645, 6.996], [-7.506, 6.766, 6.996], [-2.208, 10.797, 6.996], [-7.948, 11.229, 7.078], [-9.714, 6.046, 7.078], [2.649, 7.774, 7.078], [0.883, 2.591, 7.078], [-0.883, 8.926, 7.078], [-2.649, 3.743, 7.078], [-4.416, 10.077, 7.078], [-6.182, 4.895, 7.078]]}}, {"contact_thickness": "6 planes", "contact_strains": [0.0328, -0.0109], "area_A2": 162.73, "weight": 0.5, "values": {"electron_barrier_eV": 1.305, "hole_barrier_eV": 1.095, "work_function_of_slab_underside_eV": 4.961, "vacuum_level_change_on_adding_sheet_eV": -0.174, "rigid_work_of_separation_J_per_m2": 2.063, "spacing_between_outer_planes_A": 2.252}, "largest_force_eV_per_A": 0.028, "structure_from_learned_potential": {"cell_A": [[7.065, 9.213, 0.0], [-14.13, 4.607, 0.0], [0.0, 0.0, 29.123]], "symbols": ["Ge", "Ge", "S", "S", "Ge", "Ge", "S", "S", "Ge", "Ge", "S", "S", "Ge", "Ge", "S", "S", "Ge", "Ge", "S", "S", "Ge", "Ge", "S", "S", "Ge", "Ge", "S", "S", "Ge", "Ge", "S", "S", "Ge", "Ge", "S", "S", "Ge", "Ge", "S", "S", "Si", "Si", "Si", "Si", "Si", "Si", "Si", "Si", "Co", "Co", "Co", "Co", "Co", "Co", "Co", "Co", "Si", "Si", "Si", "Si", "Si", "Si", "Si", "Si", "Si", "Si", "Si", "Si", "Si", "Si", "Si", "Si", "Co", "Co", "Co", "Co", "Co", "Co", "Co", "Co", "Si", "Si", "Si", "Si", "Si", "Si", "Si", "Si", "Si", "Si", "Si", "Si", "Si", "Si", "Si", "Si", "Co", "Co", "Co", "Co", "Co", "Co", "Co", "Co", "Si", "Si", "Si", "Si", "Si", "Si", "Si", "Si", "Si", "Si", "Si", "Si", "Si", "Si", "Si", "Si", "Co", "Co", "Co", "Co", "Co", "Co", "Co", "Co", "Si", "Si", "Si", "Si", "Si", "Si", "Si", "Si", "Si", "Si", "Si", "Si", "Si", "Si", "Si", "Si", "Co", "Co", "Co", "Co", "Co", "Co", "Co", "Co", "Si", "Si", "Si", "Si", "Si", "Si", "Si", "Si", "Co", "Co", "Co", "Co", "Co", "Co", "Co", "Co", "Si", "Si", "Si", "Si", "Si", "Si", "Si", "Si", "Si", "Si", "Si", "Si", "Si", "Si", "Si", "Si"], "positions_A": [[-20.311, 15.168, 18.343], [-18.496, 16.475, 21.887], [-20.267, 15.029, 21.816], [-18.657, 17.244, 19.497], [-16.593, 14.382, 18.493], [-15.045, 16.4, 21.472], [-16.8, 14.935, 20.96], [-15.176, 17.198, 19.186], [-16.959, 18.572, 18.516], [-15.064, 21.615, 20.417], [-16.77, 19.948, 20.482], [-14.616, 22.088, 18.025], [-13.06, 13.84, 18.63], [-11.463, 16.334, 21.324], [-13.281, 14.87, 20.866], [-11.64, 17.1, 19.101], [-13.407, 18.487, 18.595], [-11.576, 21.487, 20.874], [-13.345, 19.929, 20.45], [-11.452, 22.33, 18.568], [-10.404, 10.036, 17.912], [-7.986, 11.886, 22.123], [-9.723, 10.351, 21.698], [-7.838, 12.344, 19.658], [-9.605, 13.413, 18.631], [-8.102, 16.727, 20.927], [-9.658, 14.974, 20.571], [-8.244, 17.644, 18.469], [-10.254, 18.932, 18.534], [-8.028, 21.163, 21.439], [-9.934, 19.754, 20.759], [-7.928, 21.768, 19.016], [-6.338, 13.964, 18.806], [-4.408, 16.882, 20.978], [-6.252, 15.311, 20.866], [-4.66, 17.415, 18.678], [-6.423, 19.294, 18.605], [-4.446, 21.046, 21.956], [-6.309, 19.573, 21.454], [-4.409, 21.554, 19.502], [1.768, 5.241, 16.226], [-0.021, -0.061, 16.243], [-1.743, 6.301, 16.159], [-3.603, 1.136, 16.183], [-5.225, 7.399, 16.216], [-7.106, 2.232, 16.16], [-8.893, 8.647, 16.247], [-10.642, 3.362, 16.183], [-0.42, 4.449, 16.377], [4.819, 8.565, 16.362], [-3.864, 5.599, 16.355], [1.307, 9.644, 16.386], [-7.446, 6.833, 16.316], [-2.221, 10.72, 16.364], [-11.053, 7.925, 16.425], [-5.791, 11.853, 16.302], [2.67, 7.819, 16.179], [0.933, 2.665, 16.114], [-0.837, 8.976, 16.144], [-2.603, 3.788, 16.102], [-4.382, 10.159, 16.133], [-6.112, 4.985, 16.219], [-7.98, 11.331, 16.189], [-9.663, 6.108, 16.252], [4.416, 7.198, 14.427], [-11.481, 6.622, 14.427], [0.883, 8.35, 14.427], [-0.883, 3.167, 14.427], [-2.649, 9.501, 14.427], [-4.416, 4.319, 14.427], [-6.182, 10.653, 14.427], [-7.948, 5.47, 14.427], [2.208, 6.478, 14.45], [0.442, 1.296, 14.45], [-1.325, 7.63, 14.45], [-3.091, 2.447, 14.45], [-4.857, 8.782, 14.45], [-6.623, 3.599, 14.45], [-8.39, 9.933, 14.45], [-10.156, 4.751, 14.45], [-1.766, 0.576, 14.427], [3.532, 4.607, 14.427], [-5.299, 1.728, 14.427], [0.0, 5.758, 14.427], [-8.831, 2.879, 14.427], [-3.532, 6.91, 14.427], [-12.364, 4.031, 14.427], [-7.065, 8.062, 14.427], [-7.065, 13.82, 12.553], [-8.831, 8.638, 12.553], [3.532, 10.365, 12.553], [1.766, 5.182, 12.553], [0.0, 11.517, 12.553], [-1.766, 6.334, 12.553], [-3.532, 12.668, 12.553], [-5.299, 7.486, 12.553], [4.857, 8.494, 12.587], [-11.039, 7.918, 12.587], [1.325, 9.645, 12.587], [-0.442, 4.463, 12.587], [-2.208, 10.797, 12.587], [-3.974, 5.614, 12.587], [-5.74, 11.949, 12.587], [-7.506, 6.766, 12.587], [0.883, 2.591, 12.553], [-7.948, 11.229, 12.553], [-2.649, 3.743, 12.553], [2.649, 7.774, 12.553], [-6.182, 4.895, 12.553], [-0.883, 8.926, 12.553], [-9.714, 6.046, 12.553], [-4.416, 10.077, 12.553], [-11.481, 6.622, 10.722], [-6.182, 10.653, 10.722], [-0.883, 3.167, 10.722], [4.416, 7.198, 10.722], [-4.416, 4.319, 10.722], [0.883, 8.35, 10.722], [-7.948, 5.47, 10.722], [-2.649, 9.501, 10.722], [0.442, 1.296, 10.692], [-8.39, 9.933, 10.692], [-3.091, 2.447, 10.692], [2.208, 6.478, 10.692], [-6.623, 3.599, 10.692], [-1.325, 7.63, 10.692], [-10.156, 4.751, 10.692], [-4.857, 8.782, 10.692], [3.532, 4.607, 10.722], [-12.364, 4.031, 10.722], [0.0, 5.758, 10.722], [-1.766, 0.576, 10.722], [-3.532, 6.91, 10.722], [-5.299, 1.728, 10.722], [-7.065, 8.062, 10.722], [-8.831, 2.879, 10.722], [-8.831, 8.638, 8.827], [-10.598, 3.455, 8.827], [1.766, 5.182, 8.827], [0.0, 0.0, 8.827], [-1.766, 6.334, 8.827], [-3.532, 1.152, 8.827], [-5.299, 7.486, 8.827], [-7.065, 2.303, 8.827], [-11.039, 7.918, 8.869], [-5.74, 11.949, 8.869], [-0.442, 4.463, 8.869], [4.857, 8.494, 8.869], [-3.974, 5.614, 8.869], [1.325, 9.645, 8.869], [-7.506, 6.766, 8.869], [-2.208, 10.797, 8.869], [-7.948, 11.229, 8.827], [-9.714, 6.046, 8.827], [2.649, 7.774, 8.827], [0.883, 2.591, 8.827], [-0.883, 8.926, 8.827], [-2.649, 3.743, 8.827], [-4.416, 10.077, 8.827], [-6.182, 4.895, 8.827], [-8.39, 9.933, 7.0], [-10.156, 4.751, 7.0], [2.208, 6.478, 7.0], [0.442, 1.296, 7.0], [-1.325, 7.63, 7.0], [-3.091, 2.447, 7.0], [-4.857, 8.782, 7.0], [-6.623, 3.599, 7.0], [-12.364, 4.031, 7.051], [-7.065, 8.062, 7.051], [-1.766, 0.576, 7.051], [-10.598, 9.213, 7.051], [-5.299, 1.728, 7.051], [0.0, 5.758, 7.051], [-8.831, 2.879, 7.051], [-3.532, 6.91, 7.051], [-6.182, 10.653, 7.051], [-7.948, 5.47, 7.051], [4.416, 7.198, 7.051], [-11.481, 6.622, 7.051], [0.883, 8.35, 7.051], [-0.883, 3.167, 7.051], [-2.649, 9.501, 7.051], [-4.416, 4.319, 7.051]]}, "structure_after_dft": {"cell_A": [[7.065, 9.213, 0.0], [-14.13, 4.607, 0.0], [0.0, 0.0, 29.123]], "symbols": ["Ge", "Ge", "S", "S", "Ge", "Ge", "S", "S", "Ge", "Ge", "S", "S", "Ge", "Ge", "S", "S", "Ge", "Ge", "S", "S", "Ge", "Ge", "S", "S", "Ge", "Ge", "S", "S", "Ge", "Ge", "S", "S", "Ge", "Ge", "S", "S", "Ge", "Ge", "S", "S", "Si", "Si", "Si", "Si", "Si", "Si", "Si", "Si", "Co", "Co", "Co", "Co", "Co", "Co", "Co", "Co", "Si", "Si", "Si", "Si", "Si", "Si", "Si", "Si", "Si", "Si", "Si", "Si", "Si", "Si", "Si", "Si", "Co", "Co", "Co", "Co", "Co", "Co", "Co", "Co", "Si", "Si", "Si", "Si", "Si", "Si", "Si", "Si", "Si", "Si", "Si", "Si", "Si", "Si", "Si", "Si", "Co", "Co", "Co", "Co", "Co", "Co", "Co", "Co", "Si", "Si", "Si", "Si", "Si", "Si", "Si", "Si", "Si", "Si", "Si", "Si", "Si", "Si", "Si", "Si", "Co", "Co", "Co", "Co", "Co", "Co", "Co", "Co", "Si", "Si", "Si", "Si", "Si", "Si", "Si", "Si", "Si", "Si", "Si", "Si", "Si", "Si", "Si", "Si", "Co", "Co", "Co", "Co", "Co", "Co", "Co", "Co", "Si", "Si", "Si", "Si", "Si", "Si", "Si", "Si", "Co", "Co", "Co", "Co", "Co", "Co", "Co", "Co", "Si", "Si", "Si", "Si", "Si", "Si", "Si", "Si", "Si", "Si", "Si", "Si", "Si", "Si", "Si", "Si"], "positions_A": [[-20.213, 15.113, 18.357], [-18.628, 16.938, 22.178], [-20.296, 15.3, 22.106], [-18.717, 17.321, 19.608], [-16.51, 14.471, 18.38], [-15.082, 16.494, 21.649], [-16.978, 15.286, 21.765], [-15.452, 17.287, 19.279], [-17.218, 18.45, 18.214], [-14.991, 21.897, 20.495], [-16.822, 20.594, 20.595], [-14.654, 22.308, 17.97], [-13.032, 13.699, 18.558], [-11.719, 16.162, 21.232], [-13.538, 14.701, 20.77], [-11.996, 17.09, 19.036], [-13.737, 18.544, 18.555], [-11.562, 21.445, 20.605], [-13.448, 20.029, 20.336], [-11.459, 22.305, 18.25], [-11.108, 9.12, 18.344], [-8.078, 11.966, 22.082], [-9.968, 10.283, 21.956], [-7.985, 12.02, 19.624], [-9.646, 13.216, 18.587], [-8.278, 16.55, 20.754], [-9.89, 14.858, 20.402], [-8.66, 17.212, 18.073], [-10.481, 18.756, 18.44], [-8.161, 21.38, 21.174], [-9.989, 19.67, 20.528], [-7.773, 21.446, 18.721], [-6.506, 13.809, 18.901], [-4.197, 17.735, 20.914], [-6.495, 15.19, 20.755], [-5.039, 16.114, 17.971], [-6.676, 19.158, 18.443], [-4.554, 21.277, 21.932], [-6.492, 19.958, 21.792], [-4.433, 21.347, 19.424], [1.712, 5.193, 16.243], [-0.039, -0.103, 16.25], [-1.784, 6.262, 16.143], [-3.6, 1.087, 16.136], [-5.166, 7.426, 16.279], [-7.103, 2.246, 16.182], [-8.902, 8.658, 16.231], [-10.658, 3.34, 16.204], [-0.464, 4.472, 16.354], [4.788, 8.514, 16.332], [-3.899, 5.575, 16.301], [1.328, 9.637, 16.348], [-7.383, 6.895, 16.359], [-2.185, 10.723, 16.256], [-10.972, 7.952, 16.277], [-5.809, 11.811, 16.3], [2.646, 7.814, 16.164], [0.932, 2.719, 16.136], [-0.822, 8.999, 16.13], [-2.622, 3.78, 16.101], [-4.331, 10.156, 16.154], [-6.107, 5.007, 16.185], [-7.981, 11.346, 16.172], [-9.566, 6.175, 16.189], [4.416, 7.198, 14.418], [-11.481, 6.622, 14.418], [0.883, 8.35, 14.418], [-0.883, 3.167, 14.418], [-2.649, 9.501, 14.418], [-4.416, 4.319, 14.418], [-6.182, 10.653, 14.418], [-7.948, 5.47, 14.418], [2.208, 6.478, 14.476], [0.442, 1.296, 14.476], [-1.325, 7.63, 14.476], [-3.091, 2.447, 14.476], [-4.857, 8.782, 14.476], [-6.623, 3.599, 14.476], [-8.39, 9.933, 14.476], [-10.156, 4.751, 14.476], [-1.766, 0.576, 14.418], [3.532, 4.607, 14.418], [-5.299, 1.728, 14.418], [0.0, 5.758, 14.418], [-8.831, 2.879, 14.418], [-3.532, 6.91, 14.418], [-12.364, 4.031, 14.418], [-7.065, 8.062, 14.418], [-7.065, 13.82, 12.575], [-8.831, 8.638, 12.575], [3.532, 10.365, 12.575], [1.766, 5.182, 12.575], [0.0, 11.517, 12.575], [-1.766, 6.334, 12.575], [-3.532, 12.668, 12.575], [-5.299, 7.486, 12.575], [4.857, 8.494, 12.581], [-11.039, 7.918, 12.581], [1.325, 9.645, 12.581], [-0.442, 4.463, 12.581], [-2.208, 10.797, 12.581], [-3.974, 5.614, 12.581], [-5.74, 11.949, 12.581], [-7.506, 6.766, 12.581], [0.883, 2.591, 12.575], [-7.948, 11.229, 12.575], [-2.649, 3.743, 12.575], [2.649, 7.774, 12.575], [-6.182, 4.895, 12.575], [-0.883, 8.926, 12.575], [-9.714, 6.046, 12.575], [-4.416, 10.077, 12.575], [-11.481, 6.622, 10.734], [-6.182, 10.653, 10.734], [-0.883, 3.167, 10.734], [4.416, 7.198, 10.734], [-4.416, 4.319, 10.734], [0.883, 8.35, 10.734], [-7.948, 5.47, 10.734], [-2.649, 9.501, 10.734], [0.442, 1.296, 10.724], [-8.39, 9.933, 10.724], [-3.091, 2.447, 10.724], [2.208, 6.478, 10.724], [-6.623, 3.599, 10.724], [-1.325, 7.63, 10.724], [-10.156, 4.751, 10.724], [-4.857, 8.782, 10.724], [3.532, 4.607, 10.734], [-12.364, 4.031, 10.734], [0.0, 5.758, 10.734], [-1.766, 0.576, 10.734], [-3.532, 6.91, 10.734], [-5.299, 1.728, 10.734], [-7.065, 8.062, 10.734], [-8.831, 2.879, 10.734], [-8.831, 8.638, 8.862], [-10.598, 3.455, 8.862], [1.766, 5.182, 8.862], [0.0, 0.0, 8.862], [-1.766, 6.334, 8.862], [-3.532, 1.152, 8.862], [-5.299, 7.486, 8.862], [-7.065, 2.303, 8.862], [-11.039, 7.918, 8.881], [-5.74, 11.949, 8.881], [-0.442, 4.463, 8.881], [4.857, 8.494, 8.881], [-3.974, 5.614, 8.881], [1.325, 9.645, 8.881], [-7.506, 6.766, 8.881], [-2.208, 10.797, 8.881], [-7.948, 11.229, 8.862], [-9.714, 6.046, 8.862], [2.649, 7.774, 8.862], [0.883, 2.591, 8.862], [-0.883, 8.926, 8.862], [-2.649, 3.743, 8.862], [-4.416, 10.077, 8.862], [-6.182, 4.895, 8.862], [-8.39, 9.933, 7.004], [-10.156, 4.751, 7.004], [2.208, 6.478, 7.004], [0.442, 1.296, 7.004], [-1.325, 7.63, 7.004], [-3.091, 2.447, 7.004], [-4.857, 8.782, 7.004], [-6.623, 3.599, 7.004], [-12.364, 4.031, 7.087], [-7.065, 8.062, 7.087], [-1.766, 0.576, 7.087], [-10.598, 9.213, 7.087], [-5.299, 1.728, 7.087], [0.0, 5.758, 7.087], [-8.831, 2.879, 7.087], [-3.532, 6.91, 7.087], [-6.182, 10.653, 7.087], [-7.948, 5.47, 7.087], [4.416, 7.198, 7.087], [-11.481, 6.622, 7.087], [0.883, 8.35, 7.087], [-0.883, 3.167, 7.087], [-2.649, 9.501, 7.087], [-4.416, 4.319, 7.087]]}}], "notes_on_the_results": {"notes": ["in the first cell, the atoms of the sheet's lowest plane lie from 1.89 to 2.60 Å over the contact's top plane, and the barriers are means over places that differ by up to 0.83 eV", "in the second cell, the atoms of the sheet's lowest plane lie from 1.99 to 2.68 Å over the contact's top plane, and the barriers are means over places that differ by up to 0.82 eV", "a bond in the sheet has changed by over 10%, so the barriers only say where the free sheet's edges would lie"]}, "run_times": ["starting structure from the learned potential PET-MAD, 2 runs (160 to 184 atoms): 245 to 258 s each on 16 vCPUs (AMD EPYC).", "r²SCAN+rVV10 relaxation in our DFT code, 3 runs (160 to 184 atoms): 1,984 to 5,214 s each on 60 vCPUs (AMD EPYC, Intel Xeon).", "r²SCAN+rVV10 single point in our DFT code, 2 runs (160 to 184 atoms): 203 to 326 s each on 60 vCPUs (Intel Xeon).", "r²SCAN+rVV10 single points on the whole and its two parts in our DFT code, 2 runs (160 to 184 atoms): 335 to 397 s each on 60 vCPUs (AMD EPYC, Intel Xeon)."]}